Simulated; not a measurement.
{"formula": "La3NiFeS7", "space_group": "P6_3", "property": "effective masses", "method": {"name": "r²SCAN without spin–orbit coupling or phonons, as the bare bands' conductivity masses, averaged over each edge's carriers at 300 K", "program": "The DFT code and BoltzTraP2 26.3.1"}, "notes": ["A carrier's mass is the harmonic mean over directions.", "The distance to the next band is the least at one k-point, among the states within 0.1 eV of the edge.", "The moments are held in their order, which a real crystal may have lost at 300 K. Another order, even of nearly the same energy, can halve or double a heavy mass.", "Coordinates of k are in the reciprocal axes of the conventional cell.", "The remaining notes are on the crystal's structure and ground state.", "r²SCAN can choose the wrong magnetic order, or give one to a crystal that really has none."], "caution": "Some of these results are doubtful; see the notes after them.", "structure": {"cell": {"a": 10.166, "c": 6.031}, "sites": [["La", "6c", 0.145, 0.3739, 0], ["Ni", "2a", 0, 0, 0.2918], ["Fe", "2b", "1/3", "2/3", 0.4176], ["S", "2b", "1/3", "2/3", 0.787], ["S", "6c", 0.0877, 0.2238, 0.5509], ["S", "6c", 0.0979, 0.5778, 0.2798]], "relaxed_in": "r²SCAN", "starting_structure": "a calculated one from the Alexandria database"}, "values": {"electron_mass_mₑ": 13, "electron_masses_by_direction_mₑ": {"in the ab plane": 27, "along c": 6.5}, "electron_density_of_states_mass_mₑ": 11, "effective_density_of_conduction_states_at_300_K_per_cm3": 9.4e+20, "conduction_bottom_at": "near k = (0, 0, 0.43)", "distance_to_the_next_conduction_band_of_its_spin_eV": 0.0, "hole_mass_mₑ": 2.7, "hole_masses_by_direction_mₑ": {"in the ab plane": 3.9, "along c": 1.6}, "hole_density_of_states_mass_mₑ": 4.2, "effective_density_of_valence_states_at_300_K_per_cm3": 2.2e+20, "valence_top_at": "near k = (0.31, 0.31, 0)", "distance_to_the_next_valence_band_of_its_spin_eV": 0.01}, "ground_state": {"method": "r²SCAN", "program": "dft", "energy_above_hull_meV_per_atom": 0, "magnetic_order": "antiferromagnetic"}, "notes_on_the_results": {"notes": ["HSE06 puts the conduction bottom near k = (0.31, 0.31, 0), so the electrons' masses may differ from these.", "The gap of these bands, 1.37 eV, is well under HSE06's, 2.48, but HSE06 can overstate the gaps of such compounds, so either may be the nearer.", "The remaining notes are on the crystal's structure and ground state.", "Without a U, the gap in r²SCAN of a compound with moments on an open d shell can be several times too narrow."], "on_the_method": {"known_error": "We have no test on magnets or on bands as narrow as its electrons', whose masses depend strongly on the functional, and whose real carriers often hop as small polarons."}}, "run_times": {"this_property": ["r²SCAN single point with band energies, 6 runs (24 atoms, 96 k-points, spin-polarised): from 27 s (bands at 2 k-points) to 4.4 min (bands at 320 k-points) on 16 vCPUs (AMD EPYC), summing to 14 min.", "BoltzTraP2, band interpolation and Boltzmann transport (24 atoms, 24 bands, 289 irreducible k-points): 10 s on 4 vCPUs (AMD EPYC).", "Together these used 3.7 vCPU-hours."]}}